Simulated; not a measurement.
{"formula": "C3H9B3Cl9N3Si3", "space_group": "R3c", "property": "spin–orbit splittings at the band edges", "method": {"name": "r²SCAN with spin–orbit coupling", "program": "dft", "known_error": "In our tests on 11 semiconductors with no atom heavier than tellurium, r²SCAN's split-off energies were typically 5% under the measured ones (in Carrier and Wei, arXiv:cond-mat/0403409), while its gaps are usually too narrow, and its spin splittings have had only one test against measurement (Sakano et al., arXiv:1205.3005)."}, "notes": ["The bands, and so the gap, were made self-consistent with spin–orbit coupling, with no atom moved.", "Coordinates of k are in the reciprocal axes of the conventional cell.", "The remaining notes are on the crystal's structure and ground state.", "In a crystal of molecules, the gap in r²SCAN+rVV10 was typically 35 to 45% narrower than by G₀W₀ in our tests."], "values": {"r²SCAN_gap_without_the_coupling_eV": 5.5, "r²SCAN_gap_with_the_coupling_eV": 5.5, "valence_top_at": "zone-boundary point k = (0.5, 0.5, 0)", "conduction_bottom_at": "Γ", "valence_spin_splitting_meV": 0, "valence_spin_splitting_coefficient_α_eV_Å": "under 0.05", "conduction_spin_splitting_meV": 0, "conduction_spin_splitting_coefficient_α_eV_Å": "under 0.05"}, "structure": {"cell": {"a": 16.806, "c": 11.931}, "sites": [["Si", "18b", 0.0162, 0.2253, 0], ["B", "18b", 0.002, 0.0873, 0.8501], ["C", "18b", 0.0043, 0.1825, 0.8564], ["N", "18b", 0.0846, 0.002, 0.3493], ["H", "18b", 0.0627, 0.2362, 0.8098], ["H", "18b", 0.1455, 0.0038, 0.3509], ["H", "18b", 0.1553, 0.4303, 0.4891], ["Cl", "18b", 0.029, 0.3534, 0.007], ["Cl", "18b", 0.0967, 0.5355, 0.2403], ["Cl", "18b", 0.1947, 0.4338, 0.7629]], "relaxed_in": "r²SCAN+rVV10", "starting_structure": "a measured one from the Crystallography Open Database"}, "ground_state": {"method": "r²SCAN+rVV10", "program": "dft", "energy_above_hull_meV_per_atom": 59, "magnetic_order": "none"}, "notes_on_the_results": {"notes": ["Without the coupling, neither edge is a threefold level that lies clear of the other bands, so no split-off energy is given.", "Spins at the valence edge: the band's two branches lie within 1 meV of each other. Near the zone-boundary point k = (0.5, 0.5, 0) they have no splitting that is linear in k, or one with a coefficient under 0.05 eV Å.", "Spins at the conduction edge: the band's two branches lie within 1 meV of each other. Near Γ they have no splitting that is linear in k, or one with a coefficient under 0.05 eV Å.", "The remaining notes are on the crystal's structure and ground state.", "Its volume ends 7% smaller than in the measured structure from which it began. The calculation leaves out thermal and zero-point expansion."]}, "run_times": {"this_property": ["r²SCAN single point, 2 runs (60 atoms): 10 s (3×3×3 k-mesh) and 32 s (54 k-points) on 16 vCPUs.", "r²SCAN single point with band energies, 2 runs (60 atoms, 3×3×3 k-mesh): 34 s (bands at 14 k-points) and 45 s (bands at 9 k-points) on 16 vCPUs (Intel Xeon).", "r²SCAN+SOC single point with band energies (60 atoms, 3×3×3 k-mesh, with a search for the band edges over many further k-points): 5.5 min on 16 vCPUs (Intel Xeon).", "Together these used 2.0 vCPU-hours."]}}